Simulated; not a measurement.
{"formula": "AgPtIO6", "space_group": "P-31c", "property": "refractive index and optical absorption", "method": {"name": "r²SCAN by independent particles, moved to HSE06's gap, without excitons, local fields, phonons or spin–orbit coupling", "program": "dft", "known_error": "In our tests on 54 crystals with direct gaps over 1.2 eV, it missed the refractive index measured below the gap by 3% on average, while Abbe numbers were about a quarter too high, and absorption near the edge was often only half the measured."}, "notes": ["If p, d or f levels of Pt and I form a band edge, spin–orbit coupling mixes them, which can brighten a weak or forbidden transition, though not one that parity forbids, and can shrink the spread between polarisations.", "The onsets share the error of HSE06's gap. We have no test on such crystals, and in our tests on nine compounds of Pd, Pt or Ir without moments, none an oxide, fluoride or chloride, HSE06 missed the measured gap by 0.3 eV on average, either way.", "The remaining notes are on the crystal's structure and ground state.", "r²SCAN puts Cu's and Ag's filled d levels too high, so such a compound's gap is typically 0.8 to 1.5 eV too narrow, and can close."], "caution": "Some of these results are doubtful; see the notes after them.", "structure": {"cell": {"a": 5.199, "c": 10.242}, "sites": [["Ag", "2b", 0, 0, 0], ["Pt", "2c", "1/3", "2/3", 0.25], ["I", "2d", "2/3", "1/3", 0.25], ["O", "12i", 0.0125, 0.3709, 0.6461]], "relaxed_in": "r²SCAN", "starting_structure": "a calculated one from the Alexandria database"}, "values": {"refractive_index_at_long_wavelengths": 2.42, "electronic_permittivity": 5.87, "refractive_index_at_589_nm": 2.67, "refractive_index_at_589_nm_by_polarisation": {"across c": 2.73, "along c": 2.54}, "birefringence_at_long_wavelengths": 0.201, "birefringence_at_589_nm": 0.196, "abbe_number": null, "onset_of_direct_absorption_at_1_per_μm_eV": 2.65, "onset_above_band_gap_eV": 0.49, "onset_of_direct_absorption_at_10_per_μm_eV": 2.86, "direct_absorption_at_589_nm_per_μm": 0, "efficiency_of_an_ideal_solar_cell_0.5_μm_thick_by_direct_absorption_percent": 9.9}, "ground_state": {"method": "r²SCAN", "program": "dft", "energy_above_hull_meV_per_atom": 8, "magnetic_order": "none"}, "notes_on_the_results": {"notes": ["Every transition is moved up by 1.02 eV, which makes the least direct gap 2.16 eV, as in HSE06. That is also its band gap.", "The transition across r²SCAN's least direct gap, at Γ, is forbidden or nearly so: its Kane energy 2|p|²/m is under 0.01 eV. The first transition at that point whose mean Kane energy is 1 eV or more lies 2.96 eV higher.", "Direct absorption that is under 1 per μm, but can still matter in a thick piece, begins at the least direct gap of 2.16 eV.", "Some polarisation reaches 1 per μm at 2.49 eV, and at 2.74 eV all of them do, a spread of 0.25 eV. By axis, it is first reached at 2.74 eV across c and 2.49 eV along c.", "Up to 9 eV, the mean ε₂, smoothed by 0.1 eV, has peaks of 6.3 at 3.1 eV, 7.7 at 3.8 eV and 6.1 at 7.7 eV.", "The mean index rises by 0.3369 from 656 to 486 nm, for an Abbe number of 5.0, which doesn't count, since the crystal absorbs at or near those wavelengths.", "Sunlight (AM1.5G) offers 11.3 mA/cm² above the band gap of 2.16 eV, of which a film 500 nm thick on a mirror, with no reflection at its front, absorbs 5.8. With only the radiative loss of a perfect absorber with that gap, a film's efficiency would be 9.9%.", "Spin–orbit coupling, which is left out, narrows the least direct gap by 0.06 eV, and may move the onsets by as much. The absorption at 589 nm could then be much stronger."]}, "run_times": {"this_property": ["HSE06 single point with band energies (18 atoms, 75 k-points, bands at 3 k-points): 66 s on 16 vCPUs (Intel Xeon).", "r²SCAN single point with independent-particle optics (18 atoms, 75 k-points, 153 bands, k·p interpolation between the k-points): 72 s on 4 vCPUs (Intel Xeon).", "r²SCAN single point with independent-particle optics (18 atoms, 75 k-points, 1 k-point for the optics, 34 empty bands): 20 s on 4 vCPUs (Intel Xeon).", "Together these used 24 vCPU-minutes."]}}